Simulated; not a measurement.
{"formula": "FeGa3", "space_group": "P4_2/mnm", "property": "relaxed structure and ground state", "method": {"name": "PBE0", "program": "dft", "in_general": "The crystal is relaxed with density functional theory in a plane-wave PAW code, using PBE0, a hybrid functional with a quarter of exact exchange, with spin. DFT starts from a learned potential's guess (PET-MAD or PET-OMat) where that lies near the starting structure, and from the starting structure too where the guess goes far. A few collinear magnetic orders are tried wherever a moment survives, and the relaxation keeps the starting symmetry unless such an order lowers it. All this is at 0 K, for perfectly ordered crystals, without zero-point energy, spin–orbit coupling, a Hubbard U or long-range dispersion forces. Here r²SCAN relaxes each crystal first and searches its magnetic orders. PBE0 then relaxes it again on a coarser k-mesh, and its energy is corrected to the usual mesh by the change that r²SCAN shows between the two. In HSE06, where we tested it, that leaves an error of about 2 meV per atom in an insulator, and up to 20 in a metal. Where both functionals give a crystal no moments and a gap of over 0.15 eV, and r²SCAN shows that the coarser mesh displaces its structure, that is corrected in the same way."}, "structure": {"cell": {"a": 6.184, "c": 6.455}, "sites": [["Fe", "4f", 0.1567, 0.1567, 0], ["Ga", "4c", 0, 0.5, 0], ["Ga", "8j", 0.3457, 0.3457, 0.2629]], "relaxed_in": "PBE0", "starting_structure": "a measured one from the Crystallography Open Database", "before_relaxation": {"space_group": "P4_2/mnm", "cell": {"a": 6.263, "c": 6.555}, "sites": [["Fe", "4f", 0.1563, 0.1563, 0], ["Ga", "4c", 0, 0.5, 0], ["Ga", "8j", 0.3444, 0.3444, 0.262]]}}, "values": {"volume_Å3_per_atom": 15.43, "density_g_per_cm3": 7.13, "formation_energy_eV_per_atom": 0.032, "band_gap_eV": 1.57, "least_direct_gap_eV": 2.2, "magnetic_order": "none"}, "measured": ["Measured at an unlisted temperature: a = 6.263 Å and c = 6.555 Å (Häussermann et al., Journal of Solid State Chemistry 165, 94, 2002; COD 1534868). The relaxed volume is 4.0% smaller. In the measured cell, the relaxed fractional coordinates put every atom within 0.02 Å of its measured place."], "notes_on_the_results": {"notes": ["Relaxed FeGa₃: space group P4_2/mnm, 16 atoms in the primitive cell, 15.43 Å³ per atom, 7.13 g/cm³", "Neighbours: Fe has 8 Ga (2 at 2.33, 2 at 2.37 and 4 at 2.46 Å) and 1 Fe at 2.74 Å. Ga1 has 2 Fe at 2.33 Å (180° apart) and 8 Ga (4 at 2.80 and 4 at 2.89 Å). Ga2 has 3 Fe (1 at 2.37 and 2 at 2.46 Å) and 5 Ga (1 at 2.70, 2 at 2.80 and 2 at 2.89 Å).", "Formation energy: 0.032 eV per atom, from ferromagnetic bcc Fe (space group Im-3m) and α-Ga (space group Cmce).", "Magnetism: no moments. No lower state with moments came from a search in r²SCAN, or from a start with high spins in PBE0.", "r²SCAN had relaxed the crystal to 15.53 Å³ per atom.", "Band gap (PBE0): 1.57 eV, indirect, from A to a point near k = (0, 0, 0.39). The least direct gap is 2.20 eV, at a point near k = (0.33, 0.33, 0.33). On this structure r²SCAN's gap is 0.59 eV, and its least direct gap is 0.89 eV. Here k is in the reciprocal axes of the conventional cell."]}, "run_times": {"this_calculation": ["r²SCAN single point, 5 runs (16 atoms): from 14 s (32 k-points) to 5.2 min (36 k-points, spin-polarised) on 4 vCPUs (Intel Xeon), summing to 7.4 min.", "r²SCAN relaxation (16 atoms, 5×5×5 k-mesh, 5 steps): 16 s on 16 vCPUs (AMD EPYC).", "PBE0 single point, 4 runs (16 atoms): from 32 s (54 k-points) to 2.9 min (32 k-points, spin-polarised) on 16 vCPUs, summing to 8.0 min.", "PBE0 relaxation (16 atoms, 32 k-points, 4 steps): 3.2 min on 16 vCPUs (Intel Xeon).", "r²SCAN single point with band energies (16 atoms, 5×5×5 k-mesh, bands at 59 k-points): 7 s on 16 vCPUs (AMD EPYC).", "r²SCAN single point with band energies, 2 runs (16 atoms, 5×5×5 k-mesh): 22 s (bands at 6 k-points) and 28 s (bands at 10 k-points) on 4 vCPUs (Intel Xeon).", "PBE0 single point with band energies (16 atoms, 54 k-points, bands at 3 k-points): 80 s on 16 vCPUs (AMD EPYC).", "Together these used 4.0 vCPU-hours."]}}